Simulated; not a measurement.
{"formula": "Ba6Si2O", "space_group": "P2_1/c", "property": "refractive index and optical absorption", "method": {"name": "r²SCAN by independent particles, moved to HSE06's gap, without excitons, local fields, phonons or spin–orbit coupling", "program": "dft"}, "notes": ["Optical spectrum by independent particles, in the DFT code with r²SCAN, without excitons, local fields, phonons or spin–orbit coupling. Every transition is moved up by 0.18 eV, which makes the least direct gap 0.33 eV, as in HSE06. That is also its band gap.", "Coordinates of k are in the reciprocal axes of the conventional cell."], "caution": "Some of these results are doubtful; see the notes after them.", "values": {"refractive_index_at_589_nm": null, "onset_of_direct_absorption_at_1_per_μm_eV": null}, "structure": {"cell": {"a": 7.584, "b": 8.145, "c": 13.327, "beta": 124.56}, "sites": [["Ba", "4e", 0.1269, 0.1999, 0.4437], ["Ba", "4e", 0.2406, 0.6788, 0.4472], ["Ba", "4e", 0.3412, 0.0317, 0.2386], ["Si", "4e", 0.2249, 0.0735, 0.7498], ["O", "2a", 0, 0, 0]], "relaxed_in": "r²SCAN", "starting_structure": "a calculated one from the Alexandria database"}, "ground_state": {"method": "r²SCAN", "program": "dft", "energy_above_hull_meV_per_atom": 63, "magnetic_order": "none", "kind_of_order_is_decided_in_this_method": false}, "notes_on_the_results": {"notes": ["The unshifted direct gap is under 0.15 eV. The dipoles grow as one over that gap, and a shift doesn't shrink them, so the absorption near the edge can be far too high. So none of the figures in these notes is given as a value.", "The transition across r²SCAN's least direct gap, at the zone-boundary point k = (0.5, 0, 0), is weak: its Kane energy 2|p|²/m is 0.07 eV, as a mean over polarisations. The first one at that point whose mean Kane energy is 1 eV or more lies 1.33 eV higher.", "Averaged over polarisations, absorption reaches 1 per μm (10⁴ cm⁻¹) at 0.56 eV, which is 0.24 eV above the band gap of 0.33 eV, and 10 per μm at 0.81 eV. At 589 nm (2.10 eV) it is 63 per μm.", "Some polarisation reaches 1 per μm at 0.36 eV, and at 0.60 eV all of them do, a spread of 0.24 eV. The first polarisation lies at 60° from a and the last at 17° from c, 82° apart.", "Up to 7 eV, the mean ε₂ has a peak of 22 at 1.8 eV.", "With the ions held, the mean permittivity is 16.72 in the static limit, for a long-wave index of 4.09 and a birefringence of 0.291. At 589 nm the mean refractive index is 2.95 (2.87 along a, 3.07 along b and 2.93 perpendicular to the ab plane), with a birefringence of 0.207. That photon's energy lies above the direct gap, so the index there is the real part of a complex one, and can change fast with the wavelength. The mean index doesn't rise from 656 nm to 486, where it is 3.82 and 2.16, so it has no Abbe number.", "Sunlight (AM1.5G) offers 68.5 mA/cm² above the band gap of 0.33 eV, of which a film 500 nm thick on a mirror, with no reflection at its front, absorbs 65.4. With only the radiative loss of a perfect absorber with that gap, the film's efficiency would be 5.9%.", "The shift exceeds the gap that it corrects, so the strength of the absorption near the edge is uncertain.", "The remaining notes are on the crystal's structure and ground state.", "A rougher run with a net moment of 2 μB held in the primitive cell lay 12.2 meV per atom lower, so a state with moments probably lies lower.", "In r²SCAN, a gap as narrow as this crystal's is often half the real one, or less."], "on_the_method": {"known_error": "Our tests don't cover a spectrum that fails its checks."}}, "run_times": {"this_property": ["HSE06 single point with band energies, 3 runs (18 atoms, 18 k-points): from 30 s (bands at 8 k-points) to 35 s (bands at 7 k-points) on 32 vCPUs (AMD EPYC), summing to 98 s.", "r²SCAN single point with independent-particle optics, 2 runs (18 atoms, 60 k-points): 29 s (1 k-point for the optics, 85 empty bands) and 17 min (174 empty bands) on 16 vCPUs (AMD EPYC).", "Together these used 5.7 vCPU-hours."]}}